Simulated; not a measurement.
{"formula": "Ti4Co2Ni3", "space_group": "C2/m", "property": "magnetocrystalline anisotropy and orbital moments", "method": {"name": "r²SCAN with spin–orbit coupling, in the projected form, by second variation, summed by tetrahedra, without the spins' canting", "program": "dft", "known_error": "On 20 ferromagnetic metals in our tests, given their measured structures and orders, it had the measured easy direction for 16 and the anisotropy constant within a factor of two for 10, but another order can reverse its sign. r²SCAN has no unique form for spins that can tilt. On 60 random magnets with small cells, in the DFT code but with smearing, older PAW data and coarser k-meshes, the spin–orbit part in its multicollinear form, which we trust less, differed from the projected form's by a median of 21%, and had the other sign for 6."}, "notes": ["The anisotropy is for 0 K, and includes the dipolar energy. We haven't tested the orbital moments against measurements.", "The remaining notes are on the crystal's structure and ground state.", "r²SCAN puts the magnetic metals Cr, Fe and Co too low in energy beside many of their compounds, so one that has been made can seem unstable, most of all where that element is among its competing phases.", "r²SCAN can give a metal moments that are too large, or that the real one lacks, and can choose the wrong order."], "structure": {"cell": {"a": 7.759, "b": 3.937, "c": 7.752, "beta": 100}, "sites": [["Ti", "4i", 0.034, 0, 0.3377], ["Ti", "4i", 0.3421, 0, 0.1143], ["Co", "4i", 0.3111, 0, 0.7777], ["Ni", "2a", 0, 0, 0], ["Ni", "4i", 0.3392, 0, 0.4534]], "relaxed_in": "r²SCAN", "starting_structure": "a calculated one from the Alexandria database"}, "values": {"anisotropy_constant_MJ_per_m3": 0.093, "anisotropy_energy_meV_per_magnetic_atom": 0.023, "easy_axis": "[−0.59 0 1]", "hard_axis": "b", "direction_is_clear_of_the_k_point_error": true, "orbital_moments_μB": {"spins along [−0.59 0 1]": {"Ti1": -0.007, "Ti2": -0.008, "Co": 0.049, "Ni1": 0.033, "Ni2": 0.009}, "spins along [1 0 0.69]": {"Ti1": -0.007, "Ti2": -0.007, "Co": 0.048, "Ni1": 0.031, "Ni2": 0.008}}}, "ground_state": {"method": "r²SCAN", "program": "dft", "energy_above_hull_meV_per_atom": 120, "magnetic_order": "ferrimagnetic"}, "notes_on_the_results": {"notes": ["In the calculated order, spins are opposed in all of the Co–Ni1 pairs at 2.85 Å and in all at 3.20 Å. An element's sites are numbered as they come in the structure. The real crystal's pattern can be another.", "Spin–orbit coupling is added to the collinear state by second variation. In r²SCAN the spin moments within atomic spheres are Ti1 0.33, Ti2 0.45, Co −1.37, Ni1 0.59, Ni2 −0.09 μB. The magnetic atoms are taken to be those of Co and Ni1.", "The easiest direction is [−0.59 0 1]. Spins along [1 0 0.69] cost 0.0226 meV per magnetic atom more, and along b, the hardest, 0.0651. The barrier between the first two is K = 0.093 MJ/m³, to within about 0.008 from the k-points and how they are summed.", "In meV per magnetic atom, the energy along [1 0 0.69] less that along [−0.59 0 1] is made of +0.0205 from spin–orbit coupling in second variation with smearing, +0.0026 from removing the smearing and −0.0005 from the dipolar fields between the atoms (without a sample's shape). Half the change in each element's spin–orbit energy is Ti −0.0026, Co +0.0109, Ni +0.0121. That splits what two elements cause together equally between them, and would add up to the first part if second order were exact.", "Orbital moments are means over a site's atoms, projected on orthogonalised (Löwdin) atomic orbitals, in second variation, and positive where parallel to the atom's spin.", "The dipolar part is summed over the spin density of the run without spin–orbit coupling. It leaves out each atom's field on itself, taking an atom to be all the points that lie nearest to it. With touching spheres as the atoms, it would be −0.0012 meV per magnetic atom, in place of −0.0005.", "In its projected form, r²SCAN sees the spin density only along the direction that is being tested, so a tilt of the spins away from that direction has no exchange field. Symmetry lets the spins cant when they lie along some of these directions. The projected form leaves out the energy of that canting, which can exceed the whole anisotropy, and reverse its sign.", "The finest k-mesh has 3,200 points. The directions' energies are summed on it by tetrahedra, which have no smearing but converge more slowly with the k-mesh. The density, the spin and orbital moments and the elements' shares have a Gaussian smearing of 0.1 eV. The PAW data and the cutoff, of 561 eV, are the defaults of the DFT code."]}, "run_times": {"this_property": ["r²SCAN single point (9 atoms, 400 k-points, spin-polarised): 29 s on 8 vCPUs (Intel Xeon).", "NumPy and SciPy, dipolar sum over the spin density: 3 s on 8 vCPUs (Intel Xeon).", "r²SCAN single point with force-theorem magnetic anisotropy, continued from the converged state (9 atoms, 400 k-points, 3,200-point k-mesh for the non-self-consistent bands, spin-polarised): 4.8 min on 8 vCPUs (Intel Xeon).", "Together these used 42 vCPU-minutes."]}}